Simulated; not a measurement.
{"formula": "IrZnGe2", "space_group": "Cmcm", "property": "electric field gradients and quadrupole couplings", "method": {"name": "r²SCAN", "program": "dft", "known_error": "These runs use's own PAW data, which differ from the ground state's."}, "notes": ["The gradients are for atoms at rest. Vzz is the tensor's principal value of largest size. A coupling is the size of eQVzz/h, for the isotope's tabulated quadrupole moment Q (Stone, IAEA, INDC(NDS)-0833, 2021).", "Spin–orbit coupling is left out, which can move the gradients at and beside Ir. In our tests it moved some heavy elements' by next to nothing, and Bi's in Bi₂Se₃ by over half."], "caution": "Some of these results are doubtful; see the notes after them.", "structure": {"cell": {"a": 3.759, "b": 8.916, "c": 7.646}, "sites": [["Ir", "4c", 0, 0.2133, 0.25], ["Zn", "4c", 0, 0.9271, 0.25], ["Ge", "8f", 0, 0.362, 0.5407]], "relaxed_in": "r²SCAN", "starting_structure": "a calculated one from the Alexandria database"}, "values": {"sites": {"Ir": {"Vzz_1e21_V_per_m2": 9.29, "asymmetry": 0.8, "Vzz_axis": "along a", "isotope": "191Ir", "quadrupole_coupling_size_MHz": 183, "highest_NQR_line_MHz": 101}, "Zn": {"Vzz_1e21_V_per_m2": 9.91, "asymmetry": 0.91, "isotope": "67Zn", "quadrupole_coupling_size_MHz": 29.2, "highest_NQR_line_MHz": 7.85}, "Ge": {"Vzz_1e21_V_per_m2": 5.49, "asymmetry": 0.51, "isotope": "73Ge", "quadrupole_coupling_size_MHz": 26.0, "highest_NQR_line_MHz": 4.24}}}, "ground_state": {"method": "r²SCAN", "program": "dft", "energy_above_hull_meV_per_atom": 45, "magnetic_order": "none"}, "notes_on_the_results": {"notes": ["By Löwdin's projections in the DFT code, Ir's d orbitals hold 8.18 electrons, and dxy + dx²−y² − (dxz + dyz)/2 − dz² is −0.02, with z along the axis of Vzz. These counts move charge from anions to cations, so they compare only between sites with like neighbours, and to about 0.03 electron. A positive imbalance makes Vzz more positive, but uneven p orbitals, which aren't counted, often outweigh it.", "The gradient at Ir is less sure than the known error says.", "At Zn and Ge, a coarser mesh of k-points may change the gradient by up to a quarter, or by 0.04 × 10²¹ V/m² where it is small.", "Where the asymmetry is near 1, Vzz's sign and axis say little."]}, "run_times": {"this_property": ["r²SCAN single point with electric field gradients (8 atoms, 3,456 k-points): 2.8 min on 4 vCPUs (Intel Xeon).", "r²SCAN single point with electric field gradients on a coarser k-mesh as a check (8 atoms, 1,512 k-points): 89 s on 4 vCPUs (Intel Xeon).", "r²SCAN single point (8 atoms, 800 k-points): 34 s on 4 vCPUs (AMD EPYC).", "Together these used 20 vCPU-minutes."]}}